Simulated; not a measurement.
{"formula": "Mn2OF3", "space_group": "Amm2", "property": "Bader charges", "method": {"name": "r²SCAN+U (U = 1.7 eV on Mn), with Bader's analysis of the density", "program": "our DFT code", "known_error": "In our tests on over 100 crystals, our DFT code's and VASP's mean charges of an element differed by 0.01 e in the median, and by about 0.3 e at most, in perchlorates, where our DFT code's match a calculation with all the electrons."}, "notes": ["Sites are numbered by element in the order of the structure's list, and are given only where an element's atoms differ by 0.05 e or more.", "A Bader charge is not an oxidation state: in a salt it's usually smaller, and in an alloy it also counts how the atoms share the space.", "Our own script averages the atoms' charges, and gives any maximum of the density on a bond between two like atoms of a non-metal or metalloid to those atoms.", "Electrons between the atoms, as in an electride, count as an atom's unless the density has a maximum there.", "The remaining notes are on the crystal's structure and ground state.", "r²SCAN+U can choose the wrong magnetic order, or give one to a crystal that really has none."], "caution": "The crystal's structure or ground state is in some doubt; see the notes after the results.", "values": {"mean_charges_e": {"Mn": 1.79, "O": -1.18, "F": -0.8}, "charges_of_unlike_sites_e": {"Mn1": 1.69, "Mn2": 1.82, "Mn3": 1.89, "Mn4": 1.72, "Mn5": 1.81, "O1": -1.21, "O2": -1.14, "O3": -1.19}, "mean_basin_volumes_Å3": {"Mn": 8.9, "O": 14.1, "F": 13.4}}, "structure": {"cell": {"a": 12.544, "b": 6.956, "c": 6.609}, "sites": [["Mn", "2a", 0, 0, 0], ["Mn", "2b", 0.5, 0, 0.0784], ["Mn", "4c", 0.1246, 0, 0.5354], ["Mn", "4c", 0.2486, 0, 0.0733], ["Mn", "4c", 0.3745, 0, 0.5433], ["O", "2a", 0, 0, 0.7017], ["O", "2b", 0.5, 0, 0.3678], ["O", "4c", 0.2473, 0, 0.3696], ["F", "2a", 0, 0, 0.3147], ["F", "2b", 0.5, 0, 0.764], ["F", "4c", 0.2546, 0, 0.7575], ["F", "8f", 0.1253, 0.2063, 0.0353], ["F", "8f", 0.3768, 0.1948, 0.0661]], "relaxed_in": "r²SCAN+U (U = 1.7 eV on Mn)", "starting_structure": "a calculated one from the Materials Project"}, "ground_state": {"method": "r²SCAN+U", "program": "our DFT code", "energy_above_hull_meV_per_atom": 50, "magnetic_order": "ferromagnetic", "kind_of_order_is_decided_in_this_method": false}, "notes_on_the_results": {"notes": ["The remaining notes are on the crystal's structure and ground state.", "Another structure of this formula, one from the Materials Project in space group Imma, lies 19 meV per atom below the crystal.", "The crystal comes out as a metal with its U, which suits insulators: a U favours moments, and an order of charges or orbitals that would open a gap can be missed."]}, "run_times": {"this_property": ["Our DFT code, r²SCAN+U single point with Bader charges (24 atoms, 324 k-points, spin-polarised): 3.8 min on 16 vCPUs (Intel Xeon)."]}}